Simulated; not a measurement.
{"step": "CH3Cl* → CH3* + Cl*", "face": "hexagonal MoSi₂(10-11)", "about": "Part of a network of reactions for the thermal atomic layer deposition of MoSi2 on itself. The slab was cut from the crystal at rev-vdW-DF2's lattice (a = 4.612, c = 6.600 Å), and is 6.8 Å thick, with its lowest 45% of atoms held and Si outermost. In rev-vdW-DF2 it had the lowest surface energy, by only 0.7%, of 24 endings of 6 low-index faces that aren't polar, each in its smallest cell, at chemical potentials midway between those of the film's equilibria with its two neighbouring solids. In rev-vdW-DF2's tests of this slab with Cl, CO and an adatom, a finer k-mesh than the energies' moved an energy of adsorption by up to 0.02 eV (1.5%), a wider cell (where the site was the same) by 0.02 eV (1.3%), and more held layers by 0.03 eV (2.0%), where the percentages are of those energies' mean size. The solid MoSi2 of a cycle's reactions is the usual form, against which this one's static energy is +0.028 eV an atom in rev-vdW-DF2. The film is taken to be this form of the crystal, though it may grow in another, or be amorphous.", "method": "Plane-wave PAW DFT in our DFT code. rev-vdW-DF2 made the structures and vibrations, from starts that learned potentials proposed, and r²SCAN+rVV10, optB88-vdW and RPBE are single points on those structures. optB88-vdW is close kin to rev-vdW-DF2, so their agreement shows little, and RPBE has no dispersion, so it binds large fragments too weakly. A star marks what is adsorbed. Each fragment is alone in its cell on a clean face, where a film that grows is crowded and rough. Energies are electronic, with no zero-point energy unless they say so. The slab is Mo18Si42, with its lowest 27 atoms held, in a cell of 1.07 nm² by 25 Å, with a dipole correction. Its k-mesh is 2×2 shifted for structures and 3×3 for energies, which are extrapolated from a Gaussian smearing of 0.2 eV. Each energy had a search for lower electronic states. rev-vdW-DF2's also tested for a magnet, and the other methods have spin only where it found one. Wavenumbers are with the slab held still, so by the reduced mass the stretch of a bond to one of its atoms is too low, by up to about half where that atom is much the lighter. Reactants and products are each at their lowest found, and apart, from runs that aren't among those timed here. Free molecules and solids were relaxed in rev-vdW-DF2 too, in cells and meshes of their own, and each method has one cutoff for them and the slab. Atoms count as bonded within 1.22 times the sum of their covalent radii plus 0.1 Å, and hollows of different stacking aren't told apart.", "search": "The learned potential PET-MAD began 18 scans and 40 guesses with the bonds half made, and refined the lowest, which it also tried at 24 other places. Another learned potential climbed from 32 copies of the lowest tops. DFT tried 4 of the lowest paths, and a lower one may exist. Moves between sites and conformers are taken to be faster than the step. One calculator jumped between all these structures, which is the likely cause of any warning on its trajectory's energy.", "known_errors": ["Against 15 barriers of small molecules on Ru, Rh, Ir and NiAl, derived from measurements (three are those of functionals that match molecular beams, one of them RPBE), the mean absolute error was 0.41 eV (46% of the mean size) in rev-vdW-DF2, 0.50 (55%) in r²SCAN+rVV10, 0.35 (39%) in optB88-vdW and 0.16 (18%) in RPBE. On average rev-vdW-DF2 put the 7 from the gas 0.56 eV (77%) too low, the 5 splittings on the surface 0.29 eV (31%) too low and the 3 recombinations 0.28 eV (22%) too high. In rev-vdW-DF2, 29 differences between them of over 0.2 eV (0.87 on average) were 58% off, and 86% had the right sign. So rev-vdW-DF2 missed our pass mark (0.2 eV and 25%, with differences under 50% off and 85% right in sign). RPBE met it. Trends between faces are barely tested. No measured case had a halogen, a precursor or a large ligand, or was on Mo or a silicide.", "A random 162 steps were searched again on PET-MAD alone, about three times as hard and from another seed. In rev-vdW-DF2 its top was over 0.1 eV lower (about 14% of a typical barrier) in 24, and that much higher in 11. Only 10 of the lower ones were converged saddles that lead to the products, and those were at most 0.5 eV lower.", "As a test of the program alone, VASP made r²SCAN+rVV10 single points on the same structures for 1099 steps of smaller fragments without spin. Its barriers differed from our DFT code's by a mean 0.004 eV (0.6% of their mean size), and by at most 0.03."], "outcome": "The top is a saddle that was converged on DFT's forces, with a negative curvature along its mode. DFT relaxations from its two sides gave the structures before and after it. Those could stop at 0.05 eV/Å, so either may be a shelf and no true minimum.", "top_above_the_reactants_eV": {"rev-vdW-DF2": 0.96, "r²SCAN+rVV10": 1.04, "optB88-vdW": 0.97, "RPBE": 1.2, "range": "0.24 eV, 23% of their mean size (0.08 eV without RPBE)"}, "top_above_the_free_molecule_eV": {"rev-vdW-DF2": 0.6, "r²SCAN+rVV10": 0.67, "optB88-vdW": 0.57, "RPBE": 1.3, "range": "0.73 eV, 93% of their mean size (0.10 eV without RPBE)", "signs": "agree"}, "reaction_energy_eV": {"rev-vdW-DF2": -1.83, "r²SCAN+rVV10": -2.15, "optB88-vdW": -1.81, "RPBE": -1.55, "range": "0.60 eV, 33% of their mean size (0.34 eV without RPBE)", "signs": "agree"}, "rates": {"about": "By transition-state theory, at kT/h over the highest in free energy of the top and the two sides, with no tunnelling, diffusion or count of equivalent paths. Where two fragments meet, a constant is per site, and is to be multiplied by both coverages. The adsorbate's atoms vibrate harmonically on a rigid slab, with imaginary modes and those under 50 cm⁻¹ raised to that, which understates the entropy of what is loosely bound.", "°C": [200, 300, 400], "forward": {"rev-vdW-DF2_zero_point_change_to_the_top_eV": -0.05, "rev-vdW-DF2_prefactor_over_the_top_at_300_°C_per_s": "2.0e+11", "log10_rate_constant_per_s": {"rev-vdW-DF2": [1.6, 3.3, 4.5], "r²SCAN+rVV10": [0.8, 2.6, 3.9], "optB88-vdW": [1.5, 3.2, 4.4], "RPBE": [-0.9, 1.2, 2.7], "range": [2.5, 2.1, 1.8], "range_without_RPBE": [0.8, 0.7, 0.6]}}, "backward": {"rev-vdW-DF2_zero_point_change_to_the_top_eV": -0.02, "rev-vdW-DF2_prefactor_over_the_top_at_300_°C_per_s": "1.2e+13", "log10_rate_constant_per_s": {"rev-vdW-DF2": [-16.5, -11.3, -7.6], "r²SCAN+rVV10": [-20.7, -14.7, -10.6], "optB88-vdW": [-16.4, -11.2, -7.5], "RPBE": [-16.1, -10.9, -7.3], "range": [4.6, 3.8, 3.3], "range_without_RPBE": [4.3, 3.5, 3.1]}}, "from_the_gas": {"about": "Of an ideal gas that is trapped at every collision, and then either leaves or takes this step, on 15 sites a nm².", "collisions_per_site_and_s_at_10_Pa": [11000.0, 10000.0, 9500.0], "log10_chance_per_collision": {"rev-vdW-DF2": [-9.5, -8.3, -7.3], "r²SCAN+rVV10": [-10.3, -8.9, -7.9], "optB88-vdW": [-9.1, -7.9, -7.1], "RPBE": [-17.0, -14.4, -12.6], "range": [7.9, 6.5, 5.5], "range_without_RPBE": [1.2, 1.0, 0.8]}}}, "in_rev-vdW-DF2": {"apart": {"CH3Cl*": "no bond to the slab", "CH3*": "C to 1 Si", "Cl*": "Cl to 1 Mo and 1 Si"}, "along_the_path": {"before": {"eV_against_the_top_on_the_structures_mesh": -0.93, "parting_C1–Cl5_Å": 1.8, "bonded": "no bond to the slab"}, "top": {"eV_against_the_top_on_the_structures_mesh": 0.0, "parting_C1–Cl5_Å": 2.31, "bonded": "Cl to 1 Si"}, "after": {"eV_against_the_top_on_the_structures_mesh": -2.53, "parting_C1–Cl5_Å": 3.79, "bonded": "C to 1 Si; Cl to 1 Si"}}, "at_the_top": {"bonds_to_the_slab_Å": {"Cl5–Si(s)": [2.36]}, "own_bonds_Å": {"C1–H2": 1.08, "C1–H3": 1.08, "C1–H4": 1.09}, "bader_charge_e": -0.29, "bader_charges_e": {"C1": -0.07, "H2": 0.09, "H3": 0.09, "H4": 0.09, "Cl5": -0.49}, "work_function_eV": {"clean": 5.07, "with_it": 4.73}, "largest_move_of_a_slab_atom_Å": 0.14, "wavenumbers_cm-1": "438i 82 103 122 164 190 218 730 872 929 1320 1360 3002 3176 3228", "structure_Å": "C1 0.00 0.00 1.98; H2 -0.24 0.89 1.42; H3 0.15 -0.96 1.51; H4 0.28 0.11 3.03; Cl5 -2.26 -0.43 1.88; Si(s) -2.40 -0.66 -0.46"}}, "notes": ["In RPBE the reactant lies above the free molecule at this structure, so that method's rates here mean little.", "No barrier was sought between the gas and its adsorbed state."], "run_times": ["a search for a fragment's poses with the learned potential PET-MAD (65 atoms): 132 s on 16 vCPUs (AMD EPYC).", "a search for a step's saddles with the learned potential PET-MAD (65 atoms): 726 s on 16 vCPUs (Intel Xeon).", "rev-vdW-DF2 search for a saddle and its ends in our DFT code, with the learned potential PET-MAD choosing the steps, 2 runs (65 atoms): 849 to 1,728 s each on 16 vCPUs (Intel Xeon).", "rev-vdW-DF2 relaxation of a slab in our DFT code (60 atoms): 35 s on 16 vCPUs (Intel Xeon).", "rev-vdW-DF2 single point on a slab in our DFT code, with a search for lower electronic states, 3 runs (60 to 65 atoms): 21 to 256 s each on 16 vCPUs (AMD EPYC, Intel Xeon).", "r²SCAN+rVV10 single point on a slab in our DFT code, with a search for lower electronic states, 2 runs (60 to 65 atoms): 62 to 94 s each on 16 vCPUs (AMD EPYC, Intel Xeon).", "optB88-vdW single point on a slab in our DFT code, with a search for lower electronic states, 2 runs (60 to 65 atoms): 38 to 40 s each on 16 vCPUs (AMD EPYC, Intel Xeon).", "RPBE single point on a slab in our DFT code, with a search for lower electronic states, 2 runs (60 to 65 atoms): 33 to 40 s each on 16 vCPUs (Intel Xeon).", "searches for saddles and their ends with a learned potential, and not DFT (65 atoms): 54 s on one shared H100.", "rev-vdW-DF2 force constants of an adsorbate by finite differences in our DFT code (65 atoms): 795 s on 16 vCPUs (Intel Xeon)."]}